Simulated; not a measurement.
{"material": "amorphous Sc₀.₆Si₀.₄O₁.₀₃N₀.₄₄ on Si", "family": "amorphous insulators on silicon, germanium and other cubic channels", "design": {"channel": "Si", "host": "Sc", "guest": "Si", "share": 0.4, "nitrogen": 0.3}, "what": "one periodic stack of amorphous Sc₀.₆Si₀.₄O₁.₀₃N₀.₄₄ and Si(001), with two interfaces", "formula": "Sc31N27O64Si109", "method": "A stack is periodic, with two abrupt interfaces on Si(001), and has no native oxide, interlayer, hydrogen or fixed charge. The insulator has just enough extra anions to take the electrons of the faces' cut bonds. The insulator was melted and quenched between the faces by the learned potential PET-MAD, with every mass set to 25 u, under restraints that keep the channel whole, its back bonds free of anions, the anions apart and the film unpolarised. Then r²SCAN relaxed it for up to about eight steps at one k-point, with the channel's inner planes held, and lined up the two sides by the potentials at their atoms. The insulator's edges are medians over 6 cells of the glass alone, which PET-MAD quenched and r²SCAN relaxed. They are from PBE0 with 1/ε∞ of exact exchange, in one snapshot of PET-MAD's zero-point and 300 K vibrations. The channel's edges are HSE06's at r²SCAN's lattice, with the valence edge raised as spin–orbit coupling raises r²SCAN's. The code is our DFT code, but for the channel's lattice and spin–orbit shift and the glass's ε∞, which are VASP's.", "check_against_measurements": {"summary": "This method failed its check, against internal photoemission from one group on 12 channels and photoemission from seven groups on silicon. Between channels, a change in the insulator's conduction edge over the channel's valence edge was 0.68 eV off (root mean square), where 0.5 was allowed and predicting no change gives 0.70. A change of insulator was 0.69 eV off for electrons, against 0.64, and 0.87 for holes, against 0.92. Without silica, both were about twice as far off as predicting no change. Against internal photoemission, the conduction edges of insulators other than silica lay 0.5 eV too low on silicon, on average, and 0.5 eV too high on germanium. Barriers for holes were 0.7 eV too high on average, and Al₂O₃'s and HfO₂'s on silicon 0.9 to 2.3 eV too high. Nine of the alloy channels weren't compared, SiGe among them. The channel's gap, which the barrier for electrons subtracts, is unchecked, as are the density, the permittivity and the bonds.", "properties": {}}, "caveats": ["The potential feels no long-range field, and it sets where the ions near the interface end up, and so the interface's dipole. Melting eight pairs again in r²SCAN moved their mean barriers by up to 0.7 eV, and the standard errors leave that out.", "A stack has a gap if r²SCAN gives it over 0.3 eV at its one k-point. The others are averaged in, and the mean is unsound if they are the majority.", "By our own rule, a cell is partly crystallised if its cations' strongest Bragg peak is over half a perfect crystal's. Glassy ones have 0.15 to 0.4 of it, and some lie between.", "The hybrid's gaps of these glasses can miss those of real films by about 2 eV either way. Silica's is 9.9 eV against a measured 8.9 (Afanas'ev and Stesmans, 2000)."], "against_photoemission": "This very pair wasn't compared. In the check's Sc₂O₃ on Si, the insulator's conduction edge over the channel's valence edge is 0.33 eV below one group's measured value, and the barrier for holes is 0.51 eV above what follows from that group's gap of the insulator. Nitrogen moves the valence edge, and this design may miss by another amount.", "this_stack": {"electron_barrier_ev": 1.769, "hole_barrier_ev": 2.401, "r2scan_gap_at_one_k_point_ev": 1.178}, "mean_of_all_stacks": {"electron_barrier_ev": 1.802, "hole_barrier_ev": 2.37, "percent_with_a_gap": 80.0}, "partly_crystallised": false, "strongest_bragg_peak_of_the_cations": 0.185, "mean_atom_of_the_channel_faces": {"bonds_to_insulator_anions": 2.0, "bonds_to_insulator_cations": 0.125, "bonds_along_the_face": 0.0, "share_with_under_four_bonds": 0.0}, "largest_force_left_ev_angstrom": 0.052, "quench_ps": 13.8, "structure_from_learned_potential": {"lattice_angstrom": [[10.88, 0.0, 0.0], [0.0, 10.88, 0.0], [0.0, 0.0, 31.291]], "sites_fractional": [["Si", 0.0239, 0.0225, 0.4388], ["Si", 0.2268, 0.2225, 0.4409], ["Si", 0.9746, 0.4624, 0.4338], ["Si", 0.2741, 0.7544, 0.443], ["Si", 0.4792, 0.9703, 0.4322], ["Si", 0.7581, 0.2561, 0.4267], ["Si", 0.5239, 0.5141, 0.4317], ["Si", 0.747, 0.7065, 0.4394], ["Si", 0.1286, 0.3646, 0.3937], ["Si", 0.368, 0.1197, 0.3938], ["Si", 0.131, 0.8719, 0.3976], ["Si", 0.372, 0.62, 0.3933], ["Si", 0.6248, 0.3757, 0.3865], ["Si", 0.8812, 0.1155, 0.3898], ["Si", 0.6363, 0.8646, 0.395], ["Si", 0.8785, 0.6122, 0.3906], ["Si", 0.0004, 0.2491, 0.3476], ["Si", 0.2472, 0.9951, 0.3489], ["Si", 0.0036, 0.7506, 0.3508], ["Si", 0.2472, 0.4965, 0.3495], ["Si", 0.4943, 0.2446, 0.3484], ["Si", 0.7495, 0.9947, 0.3486], ["Si", 0.5007, 0.7475, 0.3497], ["Si", 0.7506, 0.4999, 0.3451], ["Si", 0.125, 0.125, 0.3042], ["Si", 0.375, 0.375, 0.3042], ["Si", 0.125, 0.625, 0.3042], ["Si", 0.375, 0.875, 0.3042], ["Si", 0.625, 0.125, 0.3042], ["Si", 0.875, 0.375, 0.3042], ["Si", 0.625, 0.625, 0.3042], ["Si", 0.875, 0.875, 0.3042], ["Si", 0.0, 0.0, 0.2608], ["Si", 0.25, 0.25, 0.2608], ["Si", 0.0, 0.5, 0.2608], ["Si", 0.25, 0.75, 0.2608], ["Si", 0.5, 0.0, 0.2608], ["Si", 0.75, 0.25, 0.2608], ["Si", 0.5, 0.5, 0.2608], ["Si", 0.75, 0.75, 0.2608], ["Si", 0.125, 0.375, 0.2173], ["Si", 0.375, 0.125, 0.2173], ["Si", 0.125, 0.875, 0.2173], ["Si", 0.375, 0.625, 0.2173], ["Si", 0.625, 0.375, 0.2173], ["Si", 0.875, 0.125, 0.2173], ["Si", 0.625, 0.875, 0.2173], ["Si", 0.875, 0.625, 0.2173], ["Si", 0.0, 0.25, 0.1738], ["Si", 0.25, 0.0, 0.1738], ["Si", 0.0, 0.75, 0.1738], ["Si", 0.25, 0.5, 0.1738], ["Si", 0.5, 0.25, 0.1738], ["Si", 0.75, 0.0, 0.1738], ["Si", 0.5, 0.75, 0.1738], ["Si", 0.75, 0.5, 0.1738], ["Si", 0.125, 0.125, 0.1304], ["Si", 0.375, 0.375, 0.1304], ["Si", 0.125, 0.625, 0.1304], ["Si", 0.375, 0.875, 0.1304], ["Si", 0.625, 0.125, 0.1304], ["Si", 0.875, 0.375, 0.1304], ["Si", 0.625, 0.625, 0.1304], ["Si", 0.875, 0.875, 0.1304], ["Si", 0.9937, 0.0068, 0.0861], ["Si", 0.2505, 0.2479, 0.0858], ["Si", 0.9955, 0.5052, 0.0881], ["Si", 0.2491, 0.7536, 0.0901], ["Si", 0.4974, 0.0043, 0.084], ["Si", 0.7478, 0.2547, 0.0828], ["Si", 0.5103, 0.4975, 0.0885], ["Si", 0.7511, 0.7501, 0.0837], ["Si", 0.1237, 0.3824, 0.0471], ["Si", 0.3776, 0.1362, 0.0373], ["Si", 0.1301, 0.8834, 0.0478], ["Si", 0.3881, 0.6341, 0.0524], ["Si", 0.6364, 0.3989, 0.0375], ["Si", 0.876, 0.1311, 0.0378], ["Si", 0.6221, 0.8753, 0.0399], ["Si", 0.8904, 0.6344, 0.0398], ["Si", 0.9864, 0.2904, 0.9991], ["Si", 0.2585, 0.9843, 0.9996], ["Si", 0.0608, 0.7275, 0.002], ["Si", 0.264, 0.5104, 0.0122], ["Si", 0.4762, 0.3065, 0.998], ["Si", 0.7474, 0.9951, 0.9965], ["Si", 0.4697, 0.7661, 0.9994], ["Si", 0.7887, 0.5139, 0.9877], ["Sc", 0.2226, 0.051, 0.7476], ["O", 0.5556, 0.4921, 0.5955], ["O", 0.6195, 0.6263, 0.4486], ["O", 0.7073, 0.9411, 0.6613], ["O", 0.8618, 0.5905, 0.5972], ["N", 0.1557, 0.6943, 0.7234], ["O", 0.0608, 0.9594, 0.748], ["Si", 0.3297, 0.9366, 0.5814], ["Sc", 0.9659, 0.5587, 0.6468], ["Si", 0.9276, 0.8764, 0.9308], ["O", 0.233, 0.4256, 0.9106], ["Si", 0.7716, 0.0321, 0.6994], ["O", 0.0693, 0.057, 0.6149], ["Sc", 0.2534, 0.8071, 0.8425], ["N", 0.1896, 0.6268, 0.9813], ["N", 0.6155, 0.1219, 0.8837], ["O", 0.1961, 0.1639, 0.7964], ["Sc", 0.42, 0.4291, 0.916], ["Sc", 0.9981, 0.7936, 0.7259], ["Sc", 0.3825, 0.3999, 0.6138], ["Si", 0.0913, 0.3726, 0.5838], ["O", 0.3645, 0.4154, 0.986], ["O", 0.0068, 0.4257, 0.8962], ["N", 0.5908, 0.7387, 0.6198], ["Sc", 0.4346, 0.4992, 0.8163], ["Sc", 0.7948, 0.2673, 0.6781], ["N", 0.3157, 0.8717, 0.7681], ["O", 0.764, 0.9637, 0.8278], ["O", 0.0265, 0.8912, 0.6692], ["O", 0.165, 0.1071, 0.6855], ["N", 0.1198, 0.1242, 0.4632], ["Sc", 0.2649, 0.1473, 0.6255], ["Sc", 0.922, 0.584, 0.5337], ["Sc", 0.0372, 0.8458, 0.6053], ["Si", 0.5088, 0.6433, 0.5881], ["Si", 0.7279, 0.6084, 0.8005], ["N", 0.8812, 0.783, 0.8887], ["N", 0.8017, 0.9445, 0.7433], ["O", 0.1036, 0.6764, 0.6305], ["Si", 0.7802, 0.5613, 0.7112], ["O", 0.7373, 0.3072, 0.8484], ["O", 0.872, 0.3487, 0.4451], ["N", 0.4623, 0.2311, 0.6353], ["Sc", 0.6833, 0.8984, 0.5955], ["Si", 0.284, 0.7204, 0.7537], ["N", 0.2343, 0.3086, 0.5894], ["Sc", 0.635, 0.1037, 0.5203], ["Si", 0.9384, 0.7101, 0.8434], ["Sc", 0.7424, 0.4553, 0.6084], ["O", 0.5958, 0.5468, 0.8027], ["O", 0.5212, 0.8766, 0.7091], ["O", 0.9409, 0.9548, 0.4744], ["N", 0.4456, 0.6791, 0.9508], ["Sc", 0.1954, 0.6708, 0.5515], ["O", 0.3073, 0.6445, 0.799], ["Sc", 0.4662, 0.512, 0.7123], ["Sc", 0.8647, 0.2907, 0.5119], ["O", 0.5732, 0.1861, 0.8024], ["Sc", 0.5747, 0.9328, 0.8617], ["N", 0.0092, 0.2671, 0.5536], ["N", 0.9591, 0.0246, 0.9156], ["O", 0.5443, 0.6453, 0.5365], ["O", 0.438, 0.8725, 0.5548], ["N", 0.6628, 0.1484, 0.7046], ["N", 0.528, 0.2901, 0.947], ["O", 0.3964, 0.8488, 0.4525], ["Sc", 0.899, 0.1358, 0.5927], ["Si", 0.6396, 0.1889, 0.9332], ["O", 0.1865, 0.0285, 0.9562], ["N", 0.7355, 0.2647, 0.6159], ["O", 0.3379, 0.4849, 0.6675], ["O", 0.5303, 0.0104, 0.4791], ["N", 0.1456, 0.1887, 0.885], ["Si", 0.0391, 0.042, 0.6675], ["O", 0.9944, 0.5071, 0.482], ["Sc", 0.9527, 0.9676, 0.7969], ["N", 0.8132, 0.4541, 0.6753], ["N", 0.3405, 0.8561, 0.9838], ["O", 0.6012, 0.0642, 0.5919], ["Si", 0.4501, 0.935, 0.7508], ["O", 0.6331, 0.5949, 0.7063], ["Sc", 0.1855, 0.1939, 0.5276], ["O", 0.7025, 0.7508, 0.786], ["O", 0.8533, 0.687, 0.6945], ["O", 0.7711, 0.4409, 0.5368], ["Si", 0.4843, 0.7179, 0.8962], ["Si", 0.118, 0.3294, 0.9099], ["Sc", 0.5222, 0.221, 0.7462], ["O", 0.7007, 0.2223, 0.4736], ["O", 0.6831, 0.8982, 0.5298], ["O", 0.9469, 0.7806, 0.7976], ["O", 0.8913, 0.4011, 0.9836], ["O", 0.4877, 0.3482, 0.8589], ["O", 0.0958, 0.5108, 0.5599], ["Sc", 0.512, 0.0448, 0.6705], ["Si", 0.5972, 0.2465, 0.8479], ["O", 0.4445, 0.3923, 0.757], ["Si", 0.7095, 0.8998, 0.7833], ["O", 0.3579, 0.6225, 0.5932], ["O", 0.2353, 0.7274, 0.9065], ["O", 0.0081, 0.7479, 0.5456], ["O", 0.8709, 0.925, 0.5864], ["Sc", 0.6449, 0.7684, 0.6808], ["N", 0.4165, 0.8404, 0.8699], ["O", 0.9676, 0.1315, 0.8288], ["O", 0.8113, 0.714, 0.4872], ["O", 0.0769, 0.6638, 0.8526], ["O", 0.5615, 0.2667, 0.5524], ["O", 0.3886, 0.6722, 0.7184], ["O", 0.4475, 0.5796, 0.8766], ["N", 0.0678, 0.2485, 0.9551], ["O", 0.811, 0.1279, 0.5377], ["O", 0.2126, 0.8434, 0.5807], ["O", 0.3651, 0.9761, 0.6307], ["Sc", 0.5306, 0.8158, 0.5065], ["O", 0.8081, 0.5426, 0.762], ["O", 0.283, 0.0686, 0.5628], ["O", 0.2418, 0.704, 0.4904], ["O", 0.7803, 0.2459, 0.9251], ["O", 0.8121, 0.8933, 0.9653], ["O", 0.1321, 0.9637, 0.8387], ["O", 0.5609, 0.9355, 0.7886], ["O", 0.0233, 0.3929, 0.6298], ["Sc", 0.8217, 0.4143, 0.8937], ["Si", 0.7598, 0.6808, 0.8965], ["Sc", 0.8713, 0.8681, 0.5205], ["N", 0.4127, 0.0762, 0.7294], ["N", 0.7692, 0.5627, 0.9349], ["Sc", 0.5848, 0.4447, 0.5264], ["Sc", 0.8254, 0.1202, 0.8724], ["Si", 0.2924, 0.7307, 0.9539], ["Si", 0.0849, 0.1074, 0.9294], ["Si", 0.5894, 0.214, 0.6022], ["O", 0.6519, 0.0828, 0.9699], ["N", 0.6321, 0.7638, 0.8926], ["O", 0.4912, 0.442, 0.475], ["N", 0.8986, 0.1057, 0.676], ["Sc", 0.2528, 0.6536, 0.6676], ["N", 0.0274, 0.7744, 0.9526], ["Sc", 0.0882, 0.6154, 0.9143], ["O", 0.2834, 0.2808, 0.4846], ["N", 0.8132, 0.6015, 0.8474], ["Si", 0.1211, 0.1164, 0.8374]]}, "structure_after_r2scan": {"lattice_angstrom": [[10.88, 0.0, 0.0], [0.0, 10.88, 0.0], [0.0, 0.0, 31.291]], "sites_fractional": [["Si", 0.0199, 0.0285, 0.4385], ["Si", 0.2241, 0.2269, 0.4397], ["Si", 0.9728, 0.4663, 0.4327], ["Si", 0.2725, 0.7598, 0.4419], ["Si", 0.479, 0.9746, 0.4309], ["Si", 0.7545, 0.2611, 0.425], ["Si", 0.5207, 0.5165, 0.4308], ["Si", 0.7436, 0.7088, 0.4387], ["Si", 0.1279, 0.369, 0.3932], ["Si", 0.3662, 0.1225, 0.3934], ["Si", 0.1284, 0.8765, 0.3981], ["Si", 0.3697, 0.6234, 0.3931], ["Si", 0.6207, 0.3787, 0.3856], ["Si", 0.8778, 0.1184, 0.3897], ["Si", 0.6351, 0.8671, 0.3948], ["Si", 0.8773, 0.6167, 0.3903], ["Si", 1.0, 0.2503, 0.3475], ["Si", 0.2467, 0.9957, 0.3486], ["Si", 0.0042, 0.7527, 0.3505], ["Si", 0.2479, 0.4979, 0.3488], ["Si", 0.4935, 0.2447, 0.3477], ["Si", 0.7497, 0.9955, 0.348], ["Si", 0.5006, 0.7482, 0.3494], ["Si", 0.751, 0.5008, 0.3449], ["Si", 0.125, 0.125, 0.3042], ["Si", 0.375, 0.375, 0.3042], ["Si", 0.125, 0.625, 0.3042], ["Si", 0.375, 0.875, 0.3042], ["Si", 0.625, 0.125, 0.3042], ["Si", 0.875, 0.375, 0.3042], ["Si", 0.625, 0.625, 0.3042], ["Si", 0.875, 0.875, 0.3042], ["Si", 0.0, 0.0, 0.2608], ["Si", 0.25, 0.25, 0.2608], ["Si", 0.0, 0.5, 0.2608], ["Si", 0.25, 0.75, 0.2608], ["Si", 0.5, 0.0, 0.2608], ["Si", 0.75, 0.25, 0.2608], ["Si", 0.5, 0.5, 0.2608], ["Si", 0.75, 0.75, 0.2608], ["Si", 0.125, 0.375, 0.2173], ["Si", 0.375, 0.125, 0.2173], ["Si", 0.125, 0.875, 0.2173], ["Si", 0.375, 0.625, 0.2173], ["Si", 0.625, 0.375, 0.2173], ["Si", 0.875, 0.125, 0.2173], ["Si", 0.625, 0.875, 0.2173], ["Si", 0.875, 0.625, 0.2173], ["Si", 0.0, 0.25, 0.1738], ["Si", 0.25, 0.0, 0.1738], ["Si", 0.0, 0.75, 0.1738], ["Si", 0.25, 0.5, 0.1738], ["Si", 0.5, 0.25, 0.1738], ["Si", 0.75, 0.0, 0.1738], ["Si", 0.5, 0.75, 0.1738], ["Si", 0.75, 0.5, 0.1738], ["Si", 0.125, 0.125, 0.1304], ["Si", 0.375, 0.375, 0.1304], ["Si", 0.125, 0.625, 0.1304], ["Si", 0.375, 0.875, 0.1304], ["Si", 0.625, 0.125, 0.1304], ["Si", 0.875, 0.375, 0.1304], ["Si", 0.625, 0.625, 0.1304], ["Si", 0.875, 0.875, 0.1304], ["Si", 0.9935, 0.0052, 0.0861], ["Si", 0.2494, 0.247, 0.0858], ["Si", 0.9952, 0.5037, 0.0879], ["Si", 0.2494, 0.7533, 0.0903], ["Si", 0.4959, 0.0037, 0.0841], ["Si", 0.747, 0.2533, 0.083], ["Si", 0.5092, 0.4979, 0.0885], ["Si", 0.7504, 0.7492, 0.0842], ["Si", 0.1192, 0.3774, 0.0466], ["Si", 0.3732, 0.1322, 0.0368], ["Si", 0.1273, 0.8793, 0.0477], ["Si", 0.3837, 0.6305, 0.0518], ["Si", 0.6321, 0.3949, 0.0376], ["Si", 0.872, 0.1258, 0.0377], ["Si", 0.617, 0.8701, 0.0404], ["Si", 0.8864, 0.6308, 0.0395], ["Si", 0.9794, 0.2852, 0.9992], ["Si", 0.2534, 0.9793, 0.9993], ["Si", 0.0562, 0.7232, 0.0026], ["Si", 0.2587, 0.5059, 0.0121], ["Si", 0.4714, 0.3021, 0.9986], ["Si", 0.741, 0.9892, 0.9969], ["Si", 0.4634, 0.7613, 0.9984], ["Si", 0.7825, 0.5078, 0.9879], ["Sc", 0.2111, 0.049, 0.7474], ["O", 0.5508, 0.4999, 0.5945], ["O", 0.6202, 0.6236, 0.4486], ["O", 0.6948, 0.9496, 0.6604], ["O", 0.8572, 0.5947, 0.5963], ["N", 0.146, 0.6951, 0.7213], ["O", 0.048, 0.9596, 0.7479], ["Si", 0.3234, 0.9446, 0.5808], ["Sc", 0.96, 0.564, 0.6463], ["Si", 0.9192, 0.8689, 0.931], ["O", 0.2277, 0.413, 0.9107], ["Si", 0.7614, 0.0354, 0.6996], ["O", 0.0603, 0.0653, 0.6149], ["Sc", 0.2425, 0.7979, 0.8423], ["N", 0.1824, 0.622, 0.9813], ["N", 0.6061, 0.1145, 0.8843], ["O", 0.185, 0.159, 0.7966], ["Sc", 0.4118, 0.4214, 0.9164], ["Sc", 0.9891, 0.7952, 0.7245], ["Sc", 0.3795, 0.405, 0.6124], ["Si", 0.0861, 0.3809, 0.5834], ["O", 0.3606, 0.4117, 0.9862], ["O", 0.9999, 0.4184, 0.8961], ["N", 0.5861, 0.746, 0.6189], ["Sc", 0.4236, 0.4915, 0.8162], ["Sc", 0.7849, 0.2706, 0.6779], ["N", 0.3046, 0.8692, 0.767], ["O", 0.7538, 0.9567, 0.8274], ["O", 0.0163, 0.8958, 0.6682], ["O", 0.1558, 0.1087, 0.6857], ["N", 0.1145, 0.1325, 0.4623], ["Sc", 0.2556, 0.1543, 0.6252], ["Sc", 0.9176, 0.5898, 0.5327], ["Sc", 0.0308, 0.8524, 0.6042], ["Si", 0.5037, 0.6505, 0.5874], ["Si", 0.7168, 0.6037, 0.7997], ["N", 0.8749, 0.7729, 0.889], ["N", 0.7883, 0.9411, 0.7421], ["O", 0.0963, 0.6835, 0.6296], ["Si", 0.7686, 0.5629, 0.7099], ["O", 0.7276, 0.3003, 0.849], ["O", 0.87, 0.3525, 0.4421], ["N", 0.4557, 0.2358, 0.6342], ["Sc", 0.6757, 0.906, 0.5942], ["Si", 0.2731, 0.7182, 0.7527], ["N", 0.2286, 0.3156, 0.5888], ["Sc", 0.6318, 0.1135, 0.5189], ["Si", 0.9293, 0.703, 0.8426], ["Sc", 0.7373, 0.4594, 0.6064], ["O", 0.5837, 0.5438, 0.802], ["O", 0.511, 0.8769, 0.7079], ["O", 0.9363, 0.9623, 0.4745], ["N", 0.4376, 0.673, 0.95], ["Sc", 0.191, 0.6781, 0.5507], ["O", 0.2968, 0.6402, 0.7975], ["Sc", 0.4561, 0.513, 0.7122], ["Sc", 0.8637, 0.3007, 0.5093], ["O", 0.5638, 0.1775, 0.8031], ["Sc", 0.5633, 0.9251, 0.8608], ["N", 0.0038, 0.2761, 0.5531], ["N", 0.9505, 0.0163, 0.9151], ["O", 0.5378, 0.6537, 0.5358], ["O", 0.4332, 0.8822, 0.5546], ["N", 0.6531, 0.1528, 0.7051], ["N", 0.5222, 0.2847, 0.9475], ["O", 0.3952, 0.8539, 0.4512], ["Sc", 0.892, 0.1457, 0.5911], ["Si", 0.6312, 0.1812, 0.9338], ["O", 0.1777, 0.0214, 0.9565], ["N", 0.729, 0.2679, 0.6155], ["O", 0.3329, 0.4887, 0.6659], ["O", 0.5273, 0.0177, 0.4779], ["N", 0.1362, 0.1797, 0.8852], ["Si", 0.0291, 0.0467, 0.6673], ["O", 0.9889, 0.5027, 0.4824], ["Sc", 0.942, 0.9622, 0.7973], ["N", 0.8043, 0.4577, 0.6736], ["N", 0.3354, 0.8518, 0.9825], ["O", 0.595, 0.0725, 0.5883], ["Si", 0.4389, 0.9322, 0.7499], ["O", 0.622, 0.5977, 0.7044], ["Sc", 0.1814, 0.2025, 0.5264], ["O", 0.6933, 0.7463, 0.7849], ["O", 0.8424, 0.6896, 0.6943], ["O", 0.7671, 0.4471, 0.5355], ["Si", 0.4749, 0.7086, 0.8955], ["Si", 0.1104, 0.3209, 0.9099], ["Sc", 0.5119, 0.2195, 0.7477], ["O", 0.6981, 0.2318, 0.4725], ["O", 0.6782, 0.9046, 0.5287], ["O", 0.9385, 0.7756, 0.7971], ["O", 0.8849, 0.3952, 0.9826], ["O", 0.4789, 0.341, 0.8588], ["O", 0.0915, 0.5185, 0.5596], ["Sc", 0.503, 0.0487, 0.6706], ["Si", 0.588, 0.2387, 0.8486], ["O", 0.435, 0.3907, 0.7567], ["Si", 0.698, 0.8952, 0.7825], ["O", 0.3526, 0.6306, 0.5927], ["O", 0.2247, 0.7212, 0.9061], ["O", 0.0042, 0.7544, 0.5449], ["O", 0.8641, 0.9318, 0.5852], ["Sc", 0.6395, 0.7736, 0.6803], ["N", 0.4072, 0.8308, 0.8688], ["O", 0.9572, 0.125, 0.8291], ["O", 0.8092, 0.718, 0.4864], ["O", 0.0677, 0.6567, 0.852], ["O", 0.557, 0.2783, 0.5518], ["O", 0.3784, 0.6729, 0.7173], ["O", 0.4358, 0.5717, 0.8759], ["N", 0.0582, 0.241, 0.9548], ["O", 0.8074, 0.1385, 0.5361], ["O", 0.2073, 0.8504, 0.5803], ["O", 0.3577, 0.9836, 0.6302], ["Sc", 0.5241, 0.8249, 0.5061], ["O", 0.7943, 0.5381, 0.7605], ["O", 0.2748, 0.0762, 0.5625], ["O", 0.2406, 0.711, 0.4898], ["O", 0.7728, 0.2369, 0.9256], ["O", 0.8019, 0.887, 0.9646], ["O", 0.1217, 0.9567, 0.8378], ["O", 0.549, 0.9291, 0.7881], ["O", 0.0191, 0.3996, 0.6296], ["Sc", 0.8149, 0.4032, 0.8947], ["Si", 0.7512, 0.672, 0.8958], ["Sc", 0.8656, 0.8734, 0.5197], ["N", 0.4032, 0.0751, 0.7295], ["N", 0.7625, 0.5549, 0.9344], ["Sc", 0.581, 0.4547, 0.5247], ["Sc", 0.8167, 0.1112, 0.8732], ["Si", 0.2844, 0.725, 0.9533], ["Si", 0.0759, 0.0997, 0.9297], ["Si", 0.5822, 0.22, 0.6008], ["O", 0.6435, 0.0756, 0.9705], ["N", 0.6226, 0.7541, 0.8905], ["O", 0.4839, 0.4462, 0.4742], ["N", 0.889, 0.1092, 0.677], ["Sc", 0.2473, 0.6568, 0.6654], ["N", 0.0198, 0.7702, 0.9533], ["Sc", 0.0732, 0.6146, 0.9144], ["O", 0.2802, 0.2864, 0.4834], ["N", 0.8037, 0.5958, 0.8461], ["Si", 0.1111, 0.1094, 0.8376]]}, "definitions": "The barrier for holes is the channel's valence edge less the insulator's, and that for electrons is the insulator's conduction edge less the channel's. By our own rule, the glass's valence edge passes over one filled level for every 20 anions, which in oxides usually puts it 0.2 to 0.7 eV under the highest, and with nitrogen can put it further. Its conduction edge passes over up to as many empty levels that are spread over fewer than ten atoms.", "run_times": ["r²SCAN and HSE06 on the channel's crystal in our DFT code (8 atoms): 26 s on 16 vCPUs (Intel Xeon).", "melt, quench and vibrations of the glass with PET-MAD, 6 runs (112 atoms): 1,580 to 2,376 s each on 4 vCPUs (AMD EPYC, Intel Xeon).", "r²SCAN relaxation of the glass in our DFT code, 6 runs (112 atoms): 109 to 357 s each on 16 vCPUs (AMD EPYC, Intel Xeon).", "levels of the glass in our DFT code, once with HSE06 and twice with dielectric-dependent PBE0, 6 runs (112 atoms): 243 to 431 s each on 16 vCPUs (AMD EPYC, Intel Xeon).", "melt and quench of the insulator on the channel with PET-MAD, 10 runs (231 atoms): 549 to 1,728 s each on 16 vCPUs (AMD EPYC, Intel Xeon).", "r²SCAN relaxation of the stack in our DFT code, 10 runs (231 atoms): 118 to 275 s each on 16 vCPUs (AMD EPYC, Intel Xeon)."]}